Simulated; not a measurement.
{"formula": "Li6Zr6HCl18", "space_group": "P1", "property": "surface energy and band edges", "of": {"face": "(-2 3 1)", "terminations": ["4 Cl (out of Li5Zr4HCl17), with Zr at 0.32 Å, Li5Zr4HCl13 (out of Li5Zr4HCl17) at 2.54 Å and LiCl at 2.79 Å beneath it as cut", "4 Cl (out of Li5Zr4HCl17), with Zr at 0.28 Å, LiCl at 2.32 Å, Li5Zr4HCl13 (out of Li5Zr4HCl17) at 2.58 Å and Zr at 2.87 Å beneath it as cut"]}, "method": {"name": "r²SCAN on a slab", "program": "dft"}, "notes": ["The cut isn't flat, but goes round some atoms.", "The cut breaks 9.4 Li–Cl (2.42 to 2.85 Å) and 1.6 Zr–Cl (2.69 to 2.72 Å) bonds per nm², for the two new faces together.", "The slab's two sides differ, so its energy and stress are their means, and any pair of numbers is in the order of the terminations.", "The slab is bare and stoichiometric. A learned potential (PET-OMat) chose its cut and starting positions, from which r²SCAN relaxed it, with its middle held.", "The remaining notes are on the crystal's structure and ground state.", "r²SCAN can choose the wrong magnetic order, or give one to a crystal that really has none."], "caution": "Some of these results are doubtful; see the notes after them.", "values": {"mean_surface_energy_J_per_m2": null, "ionisation_energy_eV": null, "electron_affinity_eV": null}, "structure": {"cell": {"a": 8.899, "b": 9.686, "c": 9.702, "alpha": 110.86, "beta": 107.85, "gamma": 107.77}, "sites": [["Li", "1a", 0, 0, 0], ["Li", "1a", 0.0671, 0.5179, 0.693], ["Li", "1a", 0.2531, 0.372, 0.4439], ["Li", "1a", 0.3321, 0.8987, 0.1466], ["Li", "1a", 0.4472, 0.822, 0.5247], ["Li", "1a", 0.8816, 0.0698, 0.626], ["Zr", "1a", 0.4097, 0.3533, 0.8415], ["Zr", "1a", 0.504, 0.3111, 0.1606], ["Zr", "1a", 0.641, 0.6765, 0.2137], ["Zr", "1a", 0.688, 0.2208, 0.9347], ["Zr", "1a", 0.8284, 0.5843, 0.9829], ["Zr", "1a", 0.9142, 0.5366, 0.2982], ["H", "1a", 0.6702, 0.4378, 0.0778], ["Cl", "1a", 0.0349, 0.7494, 0.8838], ["Cl", "1a", 0.1045, 0.2546, 0.5785], ["Cl", "1a", 0.136, 0.7068, 0.2302], ["Cl", "1a", 0.1928, 0.1841, 0.9122], ["Cl", "1a", 0.2226, 0.635, 0.5644], ["Cl", "1a", 0.2945, 0.1443, 0.2615], ["Cl", "1a", 0.3541, 0.6056, 0.9695], ["Cl", "1a", 0.4063, 0.0852, 0.6575], ["Cl", "1a", 0.4552, 0.5494, 0.3347], ["Cl", "1a", 0.5064, 0.0332, 0.0178], ["Cl", "1a", 0.5617, 0.5028, 0.7143], ["Cl", "1a", 0.5986, 0.9395, 0.3773], ["Cl", "1a", 0.7314, 0.9541, 0.7703], ["Cl", "1a", 0.7666, 0.3929, 0.4319], ["Cl", "1a", 0.8192, 0.8592, 0.1245], ["Cl", "1a", 0.8765, 0.3454, 0.8122], ["Cl", "1a", 0.9206, 0.8065, 0.4879], ["Cl", "1a", 0.9765, 0.2883, 0.1739]], "relaxed_in": "r²SCAN", "starting_structure": "a calculated one from the Materials Project", "slab": {"atoms": 186, "thickness_A": 15.5, "surface_cell": {"a": 15.06, "b": 18.29, "gamma": 67.4}}}, "ground_state": {"method": "r²SCAN", "program": "dft", "energy_above_hull_meV_per_atom": 8, "magnetic_order": "ferromagnetic", "kind_of_order_is_decided_in_this_method": false}, "notes_on_the_results": {"notes": ["More than 3.5 Å below the face, neighbouring atoms move 0.5 Å against each other as the slab relaxes, so it may no longer be a piece of this crystal. So its figures are unreliable, and none is given as a value.", "The remaining notes are on the crystal's structure and ground state.", "The crystal's relaxation began in space group R-3 with 31 atoms in the primitive cell, and didn't keep that symmetry.", "In r²SCAN, a gap as narrow as this crystal's is often half the real one, or less."], "on_the_method": {"known_error": "None applies, since it gives no value."}}, "run_times": {"this_property": ["The learned potential PET-OMat, first guess at the structure, which DFT may not use (31 atoms): 10 s on 4 vCPUs (AMD EPYC).", "The learned potential PET-OMat, screening and relaxations of candidate slabs, 8 runs: from 11 s (at most 96 atoms) to 6.7 min (at most 200 atoms, 12 faces) on 16 vCPUs (AMD EPYC), summing to 21 min.", "r²SCAN single point, 25 runs (spin-polarised): from 51 s (31 atoms, 52 k-points) to 15 min (124 atoms, 12 k-points, cell with vacuum) on 16 vCPUs, summing to 2.6 h.", "r²SCAN single point, 5 runs (186 atoms, 12 k-points, spin-polarised, cell with vacuum): 14 to 31 min each on 32 vCPUs (Intel Xeon), summing to 1.8 h.", "r²SCAN relaxation in a fixed cell, 6 runs (124 atoms, 4 k-points, spin-polarised, cell with vacuum): from 11 min (12 steps) to 22 min (13 steps) on 16 vCPUs (AMD EPYC), summing to 96 min.", "r²SCAN relaxation in a fixed cell, 7 runs (spin-polarised, cell with vacuum): from 11 min (186 atoms, 4 k-points, 8 steps) to 18 min (186 atoms, 6 k-points, 8 steps) on 32 vCPUs, summing to 97 min.", "r²SCAN single point with band energies (186 atoms, 12 k-points, bands at 10 k-points, spin-polarised, cell with vacuum): 29 min on 32 vCPUs (Intel Xeon).", "r²SCAN single point with band energies, 7 runs (spin-polarised): from 28 s (31 atoms, 18 k-points, bands at 1 k-point) to 18 min (186 atoms, 4 k-points, bands at 10 k-points, cell with vacuum) on 16 vCPUs (AMD EPYC), summing to 83 min.", "HSE06 single point with band energies (31 atoms, 18 k-points, bands at 3 k-points, spin-polarised): 1.8 min on 32 vCPUs (AMD EPYC).", "Together these used 219 vCPU-hours.", "These runs were for 8 cuts of its faces together."]}}